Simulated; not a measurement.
{"formula": "Ni2MnS4", "space_group": "Imma", "property": "Bader charges", "method": {"name": "r²SCAN, with Bader's analysis of the density", "program": "our DFT code", "known_error": "In our tests on over 100 crystals, our DFT code's and VASP's mean charges of an element differed by 0.01 e in the median, and by about 0.3 e at most, in perchlorates, where our DFT code's match a calculation with all the electrons."}, "notes": ["Sites are numbered by element in the order of the structure's list, and are given only where an element's atoms differ by 0.05 e or more.", "A Bader charge is not an oxidation state: in a salt it's usually smaller, and in an alloy it also counts how the atoms share the space.", "Our own script averages the atoms' charges, and gives any maximum of the density on a bond between two like atoms of a non-metal or metalloid to those atoms.", "Electrons between the atoms, as in an electride, count as an atom's unless the density has a maximum there.", "The remaining notes are on the crystal's structure and ground state.", "Without a U, r²SCAN can turn an insulating sulfide or selenide with moments into a metal, as r²SCAN did GaV₄S₈ in our tests, though most such metals had no gap in HSE06 either.", "r²SCAN can give a metal moments that are too large, or that the real one lacks, and can choose the wrong order."], "structure": {"cell": {"a": 6.762, "b": 6.843, "c": 9.62}, "sites": [["Ni", "4a", 0, 0, 0], ["Ni", "4e", 0, 0.25, 0.6251], ["Mn", "4c", 0.25, 0.25, 0.25], ["S", "8h", 0, 0.0092, 0.2423], ["S", "8i", 0.2339, 0.25, 0.0038]], "relaxed_in": "r²SCAN", "starting_structure": "a calculated one from the Alexandria database"}, "values": {"mean_charges_e": {"Ni": 0.71, "Mn": 1.32, "S": -0.68}, "charges_of_unlike_sites_e": {"Ni1": 0.79, "Ni2": 0.63, "S1": -0.72, "S2": -0.65}, "mean_basin_volumes_Å3": {"Ni": 11.1, "Mn": 9.2, "S": 20.0}}, "ground_state": {"method": "r²SCAN", "program": "our DFT code", "energy_above_hull_meV_per_atom": 16, "magnetic_order": "ferrimagnetic"}, "run_times": {"this_property": ["Our DFT code, r²SCAN single point with Bader charges (14 atoms, 400 k-points, spin-polarised): 53 s on 16 vCPUs (AMD EPYC)."]}}